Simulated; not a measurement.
{"formula": "K4PbNp3O12", "space_group": "Im-3m", "property": "altermagnetism and spin splitting", "method": {"name": "r²SCAN+U (U = 1 eV on Np)", "program": "dft", "known_error": "Its classing of a given order agreed with a second analysis for all 137 antiferromagnets in our tests, so it is as sure as the calculated order and structure."}, "notes": ["In the calculated order, spins are opposed in all of the Np–Np pairs at 4.33 Å and in none at 6.12 Å. The real crystal's pattern can be another.", "The values leave out spin–orbit coupling.", "The remaining notes are on the crystal's structure and ground state.", "The moments on neptunium are the spins alone, without the orbital moment, which opposes the spin and is usually as large or larger. The real moments on neptunium, and their order, may be quite different, or they may vanish.", "With spin–orbit coupling a gap in r²SCAN+U is usually too narrow, so it needn't be nearer the real one than the gap without.", "r²SCAN+U can choose the wrong magnetic order, or give one to a crystal that really has none."], "caution": "The crystal's structure or ground state is in some doubt; see the notes after the results.", "values": {"is_altermagnet": false, "largest_spin_moment_within_a_sphere_μB": 0.97}, "structure": {"cell": {"a": 8.655}, "sites": [["K", "8c", 0.25, 0.25, 0.25], ["Pb", "2a", 0, 0, 0], ["Np", "6b", 0, 0.5, 0.5], ["O", "12d", 0.25, 0, 0.5], ["O", "12e", 0.2795, 0, 0]], "relaxed_in": "r²SCAN+U (U = 1 eV on Np)", "starting_structure": "a calculated one from the Alexandria database"}, "ground_state": {"method": "r²SCAN+U", "program": "dft", "energy_above_hull_meV_per_atom": 1, "magnetic_order": "antiferromagnetic"}, "notes_on_the_results": {"notes": ["It isn't an altermagnet, since a translation takes one spin's atoms to the other's, which makes the two spins' bands the same at every k-point. None of the orders that were searched is one.", "The remaining notes are on the crystal's structure and ground state.", "The ground state's band edges weren't searched for again with spin–orbit coupling, so its gap with that may be too wide."]}}